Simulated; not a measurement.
{"formula": "YZr2Co9", "space_group": "R-3m", "property": "orbital make-up of the electronic states", "method": {"name": "r²SCAN, with Löwdin's projections of the states", "program": "our DFT code", "known_error": "In our tests on 61 crystals, our DFT code and VASP agreed within 0.05 eV on a centre and 1 point on a share nine times in ten, but another choice of orbitals often changes a share by 10 to 60% of itself, and typically moves a centre by 0.1 eV, or by 0.3 for an early metal's d and 0.7 for a metal's p."}, "notes": ["Our DFT code projects the states on free atoms' orbitals, made orthogonal by Löwdin's method, and our own script averages over energy, so counts and shares are approximate.", "A shell's centre is the mean energy of the middle 80% of its filled states, over all its element's atoms, and its marks are the means around their 10% and 90% points. Its count includes its share of the bonds, so a formally empty shell has one too.", "Energies are from the Fermi level, and states are counted down to −12 eV, or −17 for Y 4d and Zr 4d. A shell may have gaps between its marks, so its centre is a mean and needn't be a level. Weight in a distant band can pull a mark far out, and the centre too.", "Densities of states are of both spins, and are converged to about 5%, except beside narrow peaks and in dips. Those at the Fermi level are averaged over about 0.1 eV, so beside a steep edge they take in its tail.", "The rest of the states lies in shells that aren't named, such as most elements' outer s, or in no orbital, as between the atoms. Most metals' empty p shells aren't projected on, so their neighbours' counts and shares take in part of that weight.", "The d shell of Y is wide enough to take in part of the neighbours' states, so its weight in the filled states and at the Fermi level can be too high.", "The remaining notes are on the crystal's structure and ground state.", "r²SCAN puts the magnetic metals Cr, Fe and Co too low in energy beside many of their compounds, so one that has been made can seem unstable, most of all where that element is among its competing phases.", "r²SCAN can give a metal moments that are too large, or that the real one lacks, and can choose the wrong order."], "caution": "The crystal's structure or ground state is in some doubt; see the notes after the results.", "structure": {"cell": {"a": 4.904, "c": 23.775}, "sites": [["Y", "3a", 0, 0, 0], ["Zr", "6c", 0, 0, 0.1413], ["Co", "3b", 0, 0, 0.5], ["Co", "6c", 0, 0, 0.3302], ["Co", "18h", 0.1683, 0.8317, 0.2494]], "relaxed_in": "r²SCAN", "starting_structure": "a calculated one from the Alexandria database"}, "values": {"filled_shells": {"Y 4d": {"electrons_per_atom": 2.4, "centre_eV": -2.81, "lower_mark_eV": -5.2, "upper_mark_eV": -0.6}, "Zr 4d": {"electrons_per_atom": 3.2, "centre_eV": -2.62, "lower_mark_eV": -4.8, "upper_mark_eV": -0.6}, "Co 3d": {"electrons_per_atom": 7.8, "centre_eV": -2.6, "lower_mark_eV": -4.3, "upper_mark_eV": -0.9}}, "states_at_the_fermi_level_per_eV_per_atom": 1.07, "mean_states_per_eV_per_atom_in_ranges_from_the_fermi_level": {"−1.5 to 0 eV": 0.94, "−0.3 to 0 eV": 1.15, "0 to 0.3 eV": 1.0, "0 to 1.5 eV": 1.14}, "shares_at_the_fermi_level_percent": {"Co 3d": 76, "Zr 4d": 10, "Y 4d": 4, "the rest": 10}, "states_at_the_fermi_level_per_eV_per_atom_of_its_element": {"Y 4d": 0.48, "Zr 4d": 0.67, "Co 3d": 1.08}}, "ground_state": {"method": "r²SCAN", "program": "our DFT code", "energy_above_hull_meV_per_atom": 35, "magnetic_order": "ferromagnetic"}, "notes_on_the_results": {"notes": ["Within 1.5 eV of the Fermi level the density of states, per eV and atom and averaged over about 0.1 eV, is highest (1.45) at the lower end of that range. Within 1.5 eV of the Fermi level it is lowest (0.61) at −0.85 eV.", "The remaining notes are on the crystal's structure and ground state.", "Learned potentials relaxed some other structures of this formula and put them higher, and DFT didn't calculate them, so one may still be lower."]}, "run_times": {"this_property": ["Our DFT code, r²SCAN single point with density of states (12 atoms, 9×9×9 k-mesh, 16×16×16 k-mesh for the density of states, spin-polarised): 2.0 min on 16 vCPUs (AMD EPYC)."]}}